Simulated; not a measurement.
{"formula": "BaLa2S4", "space_group": "Cmcm", "property": "spin–orbit splittings at the band edges", "method": {"name": "r²SCAN with spin–orbit coupling", "program": "dft", "known_error": "In our tests on 11 semiconductors with no atom heavier than tellurium, r²SCAN's split-off energies were typically 5% under the measured ones (in Carrier and Wei, arXiv:cond-mat/0403409), while its gaps are usually too narrow, and its spin splittings have had only one test against measurement (Sakano et al., arXiv:1205.3005)."}, "notes": ["The bands, and so the gap, were made self-consistent with spin–orbit coupling, with no atom moved.", "The crystal has an inversion, which with time reversal keeps every level twofold, so no band's spins are split.", "Coordinates of k are in the reciprocal axes of the conventional cell.", "The remaining notes are on the crystal's structure and ground state.", "The gap in r²SCAN+rVV10 is typically 20 to 30% too narrow, by our tests."], "caution": "The crystal's structure or ground state is in some doubt; see the notes after the results.", "values": {"r²SCAN_gap_without_the_coupling_eV": 1.97, "r²SCAN_gap_with_the_coupling_eV": 1.97, "valence_top_at": "Γ", "conduction_bottom_at": "zone-boundary point k = (0, 1, 0)", "valence_spin_splitting_meV": 0, "valence_spin_splitting_coefficient_α_eV_Å": 0, "conduction_spin_splitting_meV": 0, "conduction_spin_splitting_coefficient_α_eV_Å": 0}, "structure": {"cell": {"a": 4.213, "b": 13.908, "c": 13.899}, "sites": [["Ba", "4c", 0, 0.1131, 0.25], ["La", "8f", 0, 0.3665, 0.0695], ["S", "4a", 0, 0, 0], ["S", "4c", 0, 0.4533, 0.25], ["S", "8f", 0, 0.2677, 0.6143]], "relaxed_in": "r²SCAN+rVV10", "starting_structure": "a calculated one from the Alexandria database"}, "ground_state": {"method": "r²SCAN+rVV10", "program": "dft", "energy_above_hull_meV_per_atom": 38, "magnetic_order": "none"}, "notes_on_the_results": {"notes": ["Without the coupling, neither edge is a threefold level that lies clear of the other bands, so no split-off energy is given.", "The remaining notes are on the crystal's structure and ground state.", "The crystal lies 38 meV per atom above another structure of this formula, one built by analogy with a form of BaNd₂S₄, in space group Pnma."]}, "run_times": {"this_property": ["r²SCAN single point, 2 runs (14 atoms): 11 s (24 k-points) and 22 s (96 k-points) on 4 vCPUs (AMD EPYC).", "r²SCAN single point with band energies (14 atoms, 24 k-points, bands at 60 k-points): 11 s on 16 vCPUs (AMD EPYC).", "r²SCAN single point with band energies (14 atoms, 24 k-points, bands at 11 k-points): 17 s on 4 vCPUs (AMD EPYC).", "r²SCAN+SOC single point with band energies (14 atoms, 24 k-points, with a search for the band edges over many further k-points): 23 s on 16 vCPUs (AMD EPYC).", "Together these used 12 vCPU-minutes."]}}